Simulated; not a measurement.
{"formula": "KSb2Se4", "space_group": "P-1", "property": "electric field gradients and quadrupole couplings", "method": {"name": "r²SCAN+rVV10", "program": "dft", "known_error": "In our tests on 74 crystals, 83 quadrupole couplings of various elements lay typically 10% from the measured ones, and within 25% four times in five, though small ones can be far off."}, "notes": ["The gradients are for atoms at rest. Vzz is the tensor's principal value of largest size. A coupling is the size of eQVzz/h, for the isotope's tabulated quadrupole moment Q (Stone, IAEA, INDC(NDS)-0833, 2021). A site's number counts its element's sites in the structure's order.", "Spin–orbit coupling is left out, which can move the gradients at and beside Sb. In our tests it moved some heavy elements' by next to nothing, and Bi's in Bi₂Se₃ by over half.", "The remaining notes are on the crystal's structure and ground state.", "The gap in r²SCAN+rVV10 is typically 20 to 30% too narrow, by our tests."], "caution": "Some of these results are doubtful; see the notes after them.", "values": {"sites": {"K": {"Vzz_1e21_V_per_m2": -0.85, "asymmetry": 0.36, "isotope": "39K", "quadrupole_coupling_size_MHz": 1.24, "highest_NQR_line_MHz": 0.632}, "Sb1": {"Vzz_1e21_V_per_m2": -21.8, "asymmetry": 0.2, "Vzz_axis": "at 21° to its shortest bond (to Se)", "isotope": "121Sb", "quadrupole_coupling_size_MHz": 286, "highest_NQR_line_MHz": 85.2}, "Sb2": {"Vzz_1e21_V_per_m2": -20.1, "asymmetry": 0.41, "Vzz_axis": "at 42° to its shortest bond (to Se)", "isotope": "121Sb", "quadrupole_coupling_size_MHz": 264, "highest_NQR_line_MHz": 76.9}, "Se1": {"Vzz_1e21_V_per_m2": 24.2, "asymmetry": 0.92}, "Se2": {"Vzz_1e21_V_per_m2": 25.9, "asymmetry": 0.75}, "Se3": {"Vzz_1e21_V_per_m2": -30.1, "asymmetry": 0.45}, "Se4": {"Vzz_1e21_V_per_m2": -47.1, "asymmetry": 0.99}}}, "structure": {"cell": {"a": 6.476, "b": 7.001, "c": 9.464, "alpha": 81.12, "beta": 84.72, "gamma": 74.46}, "sites": [["K", "2i", 0.1849, 0.1874, 0.0637], ["Sb", "2i", 0.1579, 0.1855, 0.5484], ["Sb", "2i", 0.4398, 0.6002, 0.6686], ["Se", "2i", 0.0852, 0.4913, 0.7211], ["Se", "2i", 0.2207, 0.8558, 0.3777], ["Se", "2i", 0.3182, 0.9348, 0.7786], ["Se", "2i", 0.392, 0.5988, 0.086]], "relaxed_in": "r²SCAN+rVV10", "starting_structure": "a calculated one from the Materials Project"}, "ground_state": {"method": "r²SCAN+rVV10", "program": "dft", "energy_above_hull_meV_per_atom": 0, "magnetic_order": "none"}, "notes_on_the_results": {"notes": ["By Löwdin's projections, Sb1's p orbital along the axis of Vzz holds 0.95 electrons, and the two across it 0.80 each on average; Sb2's p orbital along the axis of Vzz holds 1.00 electrons, and the two across it 0.80 each on average. These counts move charge from anions to cations, so they compare only between sites with like neighbours, and to about 0.03 electron. In our tests such counts followed large changes of a gradient, but not always those of about 10%.", "Where the asymmetry is near 1, Vzz's sign and axis say little."]}, "run_times": {"this_property": ["r²SCAN+rVV10 single point with electric field gradients (14 atoms, 108 k-points): 22 s on 16 vCPUs (AMD EPYC).", "r²SCAN+rVV10 single point (14 atoms, 108 k-points): 31 s on 16 vCPUs (AMD EPYC).", "Together these used 14 vCPU-minutes."]}}